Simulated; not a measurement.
{"formula": "Mg2SnS", "space_group": "R-3m", "property": "orbital make-up of the electronic states", "method": {"name": "r²SCAN, with Löwdin's projections of the states", "program": "our DFT code", "known_error": "In our tests on 61 crystals, our DFT code and VASP agreed within 0.05 eV on a centre and 1 point on a share nine times in ten, but another choice of orbitals often changes a share by 10 to 60% of itself, and typically moves a centre by 0.1 eV, or by 0.3 for an early metal's d and 0.7 for a metal's p."}, "notes": ["Our DFT code projects the states on free atoms' orbitals, made orthogonal by Löwdin's method, and our own script averages over energy, so counts and shares are approximate.", "A shell's centre is the mean energy of the middle 80% of its filled states, over all its element's atoms, and its marks are the means around their 10% and 90% points. Its count includes its share of the bonds, so a formally empty shell has one too.", "Energies are from the Fermi level, and states are counted down to −17 eV. A shell may have gaps between its marks, so its centre is a mean and needn't be a level. Weight in a distant band can pull a mark far out, and the centre too.", "Densities of states are of both spins, and are converged to about 5%, except beside narrow peaks and in dips. Those at the Fermi level are averaged over about 0.1 eV, so beside a steep edge they take in its tail.", "The rest of the states lies in shells that aren't named, such as most elements' outer s, or in no orbital, as between the atoms. Most metals' empty p shells aren't projected on, so their neighbours' counts and shares take in part of that weight.", "These states are calculated without spin–orbit coupling, which would split Sn 5p."], "structure": {"cell": {"a": 3.613, "c": 22.304}, "sites": [["Mg", "6c", 0, 0, 0.2343], ["Sn", "3a", 0, 0, 0], ["S", "3b", 0, 0, 0.5]], "relaxed_in": "r²SCAN", "starting_structure": "a calculated one from the Alexandria database"}, "values": {"filled_shells": {"Sn 5s": {"electrons_per_atom": 1.8, "centre_eV": -7.2, "lower_mark_eV": -9.3, "upper_mark_eV": -3.2}, "Sn 5p": {"electrons_per_atom": 3.4, "centre_eV": -2.43, "lower_mark_eV": -6.1, "upper_mark_eV": -0.8}, "S 3p": {"electrons_per_atom": 5.5, "centre_eV": -4.76, "lower_mark_eV": -6.4, "upper_mark_eV": -2.9}}, "states_at_the_fermi_level_per_eV_per_atom": 0.12, "mean_states_per_eV_per_atom_in_ranges_from_the_fermi_level": {"−1.5 to 0 eV": 0.2, "−0.3 to 0 eV": 0.12, "0 to 0.3 eV": 0.13, "0 to 1.5 eV": 0.17}, "shares_at_the_fermi_level_percent": {"Sn 5p": 77, "Sn 5s": 9, "S 3p": 2, "the rest": 13}, "states_at_the_fermi_level_per_eV_per_atom_of_its_element": {"Sn 5s": 0.043, "Sn 5p": 0.37, "S 3p": 0.007}}, "ground_state": {"method": "r²SCAN", "program": "our DFT code", "energy_above_hull_meV_per_atom": 80, "magnetic_order": "none"}, "notes_on_the_results": {"notes": ["Within 1.5 eV of the Fermi level the density of states, per eV and atom and averaged over about 0.1 eV, is highest (0.38) at the lower end of that range. Within 1.5 eV of the Fermi level it is lowest (0.12) at −0.25 eV."]}, "run_times": {"this_property": ["Our DFT code, r²SCAN single point with density of states (4 atoms, 11×11×11 k-mesh, 21×21×21 k-mesh for the density of states): 12 s on 16 vCPUs (AMD EPYC)."]}}